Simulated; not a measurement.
{"material": "amorphous ZnSnO₃", "defect": "Ga in place of Zn", "method": "These results are calculated by density functional theory, in the hybrid HSE06 unless a key names another functional. The film is modelled by 6 periodic cells, with no surface, which were chosen from 8 for a low energy and a wide gap. First the learned potential PET-MAD-S 1.6 quenched them from the melt at about 60 K/ps, with springs to keep hot anions from pairing. r²SCAN then aged each by keeping whichever of over 100 local disturbances lowered it, and r²SCAN+rVV10 relaxed it to zero stress. Plain r²SCAN then relaxed its atoms once more. Each site is a random Zn atom of a cell. The film only relaxes about the defect, and isn't melted or annealed with it, so an impurity that was there during growth may be bonded otherwise. Our plane-wave PAW DFT code relaxed each charge at fixed volume and spin, first in r²SCAN (500 eV) from distorted starts and from the neighbouring charges' structures, and then in HSE06 (450 eV) from the best of those, at the k-point (¼, ¼, ¼), with Γ too for the band edges. Spin–orbit coupling and zero-point motion are left out. Charged cells have Kumagai and Oba's correction, and vertical levels that of Gake et al., both in our own code, with the film's dielectric constants from perturbation theory in r²SCAN, at Γ in one to three of its cells.", "known_error": "In our tests, mostly on vacancies, H and main-group guests in oxides and nitrides, a site's thermodynamic level in HSE06 moved by 0.05 eV in VASP at the same structures (root mean square), by 0.2 in a cell four times as large, and by 0.2 with 60% more starts, which moved a mean of six sites by 0.1. Most hardly moved, and a few by 1 eV or more. Those starts moved HSE06's vertical levels by 0.4 eV, and formation energies in both HSE06 and r²SCAN by 0.2, apart from two sites in Si₃N₄. Where we compared them, HSE06's gaps of such cells lay from about 1.5 eV under measured ones (SiO₂ and AlN) to about 1 over (Nb₂O₅), so whether a level near an edge is in a real film's gap isn't settled.", "check_against_measurements": "In HSE06, eleven vertical levels in amorphous oxides were 0.9 eV from measured absorption, photoemission and detrapping energies (root mean square), which misses our bar of 0.6, though an absorption also has the attraction that these leave out. The error in a change was 1.2 eV, against 2.1 for predicting none. HSE06's thermodynamic levels in two silicate glasses failed against redox potentials in melts: under 80% of pairs were in order, and changes were worse than predicting none. A melt compensates each charge and these cells don't, and the errors follow the defect's charge, by about 1 eV for each unit.", "definitions": "A level is the Fermi level at which two relaxed charges are equal in energy, whatever barrier lies between them. A vertical level keeps the atoms of its first charge, and has no attraction between electron and hole. Each method's edges are its own highest filled and lowest empty levels of the same cell with nothing added. They can be tail states, and they and the film's own traps can lie on the miscoordinated atoms that a fast quench leaves. U is the level at which a charge gains an electron less that at which it loses one. It is given only at sites where every carrier is on or beside the defect, and the spin on the Ga changes in both steps with no bond between anions made or broken, so its mean needn't be the difference of the mean levels. A carrier counts as spread if under about half of it lies in a sphere of 15 atoms' volume. So small a cell can't hold a shallow, hydrogen-like state. A state with no unpaired electron is spin-restricted. Each method has its own state of each charge, which is the lowest that it found, except that one with a spread carrier has to be 0.7 eV lower to count, and one with a carrier trapped elsewhere 0.5 eV. Charges that weren't tried can be lower, as the film itself can trap further carriers. A bond is any contact within 0.45 Å of the covalent radii's sum that no third atom bridges at over 80°. Formation energies have the Fermi level at the method's own valence edge, and exchange atoms with α-Ga and hcp Zn. They leave out what the glass itself gained, where undoing the defect shows a gain. If the Ga held all the change, its formal valence would be the charge plus 2. An atom's spin or share is that in its Voronoi cell.", "charges_tried": ["+1", "0", "−1"], "site": "1 of 6", "place_angstrom": [0.45, 1.55, 1.29], "bonds_of_the_Zn_that_was_there_in_r2scan": "O at 1.91, O at 1.93, O at 2.02, O at 2.13 Å", "the_host_cells_atoms_by_number_of_bonds_in_r2scan": {"O": {"2": 1, "3": 37, "4": 25}, "Sn": {"4": 1, "5": 3, "6": 17}, "Zn": {"4": 13, "5": 8}}, "structure_before_relaxing_made_from_the_r2scan_host": {"lattice_angstrom": [[10.799, 0.252, 0.291], [0.252, 10.941, -0.074], [0.291, -0.074, 10.643]], "positions_angstrom": {"O1": [6.51, 0.92, 1.59], "O2": [8.51, 8.46, 8.79], "O3": [3.35, 7.03, 10.05], "O4": [1.83, 7.25, 5.17], "O5": [8.7, 5.5, 8.69], "O6": [9.95, 6.02, 1.6], "O7": [6.91, 10.3, 9.82], "O8": [4.83, 1.74, 10.33], "O9": [7.88, 2.51, 9.58], "O10": [3.38, 1.54, 7.78], "O11": [5.25, 3.6, 7.55], "O12": [9.6, 1.03, 5.96], "O13": [0.93, 9.76, 4.57], "O14": [3.6, 4.59, 0.73], "O15": [1.62, 7.01, 1.68], "O16": [9.94, 3.93, 10.55], "O17": [7.92, 3.6, 6.75], "O18": [5.85, 6.64, 6.92], "O19": [7.98, 9.49, 5.99], "O20": [0.37, 5.46, 3.86], "O21": [3.72, 10.07, 10.21], "O22": [7.04, 3.66, 1.33], "O23": [10.04, 3.41, 4.67], "O24": [1.67, 1.72, 10.28], "O25": [6.2, 4.75, 9.78], "O26": [8.6, 6.66, 6.14], "O27": [9.25, 11.02, 8.39], "O28": [8.6, 8.75, 1.28], "O29": [1.96, 3.29, 6.01], "O30": [10.8, 5.48, 7.01], "O31": [9.49, 2.58, 2.19], "O32": [4.8, 1.53, 5.27], "O33": [3.15, 5.47, 6.84], "O34": [3.21, 10.28, 5.42], "O35": [1.3, 3.38, 1.96], "O36": [5.71, 9.14, 1.21], "O37": [1.4, 10.39, 7.95], "O38": [10.59, 8.8, 6.87], "O39": [5.91, 4.59, 4.98], "O40": [3.18, 5.03, 4.1], "O41": [9.2, 10.91, 3.46], "O42": [5.79, 10.15, 3.89], "O43": [6.98, 7.64, 3.64], "O44": [5.98, 7.48, 9.57], "O45": [0.38, 8.91, 0.02], "O46": [1.98, 4.32, 9.0], "O47": [11.11, 6.68, 9.24], "O48": [5.64, 9.64, 7.41], "O49": [2.97, 8.11, 7.64], "O50": [1.06, 10.74, 1.96], "O51": [4.67, 7.82, 4.86], "O52": [1.94, 1.51, 4.16], "O53": [9.42, 0.45, 0.53], "O54": [4.78, 3.0, 2.86], "O55": [8.41, 5.19, 3.49], "O56": [4.76, 6.61, 2.02], "O57": [3.22, 8.94, 2.57], "O58": [7.09, 2.25, 4.18], "O59": [9.94, 8.42, 3.5], "O60": [6.85, 1.24, 7.35], "O61": [3.83, 0.55, 2.27], "O62": [10.58, 2.77, 7.88], "O63": [7.37, 6.58, 0.84], "Sn64": [2.48, 10.59, 3.38], "Sn65": [10.82, 4.52, 8.84], "Sn66": [9.68, 7.17, 7.73], "Sn67": [8.8, 1.93, 7.72], "Sn68": [8.12, 4.8, 10.51], "Sn69": [9.74, 9.96, 5.19], "Sn70": [7.51, 10.16, 7.87], "Sn71": [2.51, 0.41, 9.1], "Sn72": [6.2, 2.79, 5.97], "Sn73": [8.1, 1.92, 0.8], "Sn74": [10.1, 9.98, 1.9], "Sn75": [10.3, 4.42, 2.87], "Sn76": [1.59, 5.22, 5.44], "Sn77": [5.09, 10.94, 0.46], "Sn78": [5.5, 1.13, 3.38], "Sn79": [1.82, 8.97, 6.3], "Sn80": [7.45, 8.41, 10.55], "Sn81": [4.7, 6.2, 0.04], "Sn82": [5.17, 8.38, 2.98], "Sn83": [8.53, 7.08, 2.59], "Sn84": [4.56, 5.96, 5.49], "Zn85": [5.11, 9.93, 5.66], "Zn86": [2.45, 8.61, 0.64], "Zn87": [6.69, 4.13, 3.25], "Zn88": [0.41, 2.14, 5.58], "Zn89": [4.82, 8.05, 8.12], "Zn90": [9.0, 1.83, 4.1], "Zn91": [2.35, 6.45, 8.49], "Zn92": [0.93, 7.38, 3.45], "Zn93": [10.67, 10.22, 9.44], "Zn94": [3.22, 3.55, 7.62], "Zn95": [11.11, 7.16, 0.51], "Zn96": [2.97, 1.35, 5.91], "Zn97": [5.0, 3.22, 0.96], "Zn98": [6.78, 5.19, 7.82], "Zn99": [5.9, 2.32, 8.89], "Zn100": [7.08, 7.7, 5.61], "Zn101": [2.95, 5.79, 2.3], "Zn102": [2.87, 3.06, 3.32], "Zn103": [9.0, 4.88, 5.54], "Zn104": [2.08, 3.57, 0.09], "Ga105": [0.45, 1.55, 1.29]}}, "gap_in_hse06_ev": 2.4, "gap_in_r2scan_ev": 1.2, "levels": [{"charges": "+1/0", "above_valence_edge_in_hse06_ev": null, "below_conduction_edge_in_hse06_ev": null, "notes_on_hse06": ["Here there is no value, as a carrier is spread over the cell at charge 0."]}, {"charges": "0/−1", "above_valence_edge_in_hse06_ev": null, "below_conduction_edge_in_hse06_ev": null, "notes_on_hse06": ["Here there is no value, as a carrier is spread over the cell at charge 0 and −1."]}], "states_in_hse06": [{"charge": "+1", "unpaired_electrons": 0, "lowest_of_the_charges_tried_at_fermi_levels": "throughout the gap", "formation_energy_in_r2scan_ev": -2.16, "correction_included_in_hse06_ev": 0.12, "bonds_of_the_added_Ga": "O at 1.84, O at 1.86, O at 1.92, O at 1.94, O at 2.23 Å", "unpaired_electrons_tried_in_either_method": [0], "starts": {"HSE06": 1, "r²SCAN": 6}, "largest_force_ev_per_angstrom": 0.014, "relaxed_positions_of_atoms_that_moved_over_0.15_angstrom": {"O29": [2.05, 3.35, 5.89], "O32": [4.67, 1.73, 5.2], "O35": [1.06, 3.24, 1.78], "O50": [0.99, 10.93, 1.99], "O53": [9.52, 0.55, 0.57], "Zn85": [5.08, 9.67, 5.66], "Zn96": [3.01, 1.11, 6.04], "Zn102": [3.25, 3.04, 4.04], "Ga105": [0.3, 1.58, 1.2]}}, {"charge": "0", "unpaired_electrons": 1, "carriers": "some spread over the cell", "bonds_of_the_added_Ga": "O at 1.84, O at 1.86, O at 1.92, O at 1.94, O at 2.22 Å", "atoms_with_most_spin": [{"atom": "Sn73", "spin": 0.03, "from_the_added_atom_angstrom": 3.1, "bonds": "O at 2.01, O at 2.02, O at 2.03, O at 2.07, O at 2.09 Å"}], "unpaired_electrons_tried_in_either_method": [1], "starts": {"HSE06": 2, "r²SCAN": 16}, "largest_force_ev_per_angstrom": 0.015, "relaxed_positions_of_atoms_that_moved_over_0.15_angstrom": {"O29": [2.05, 3.35, 5.9], "O32": [4.68, 1.73, 5.2], "O35": [1.07, 3.24, 1.78], "O50": [0.99, 10.93, 1.99], "O53": [9.53, 0.55, 0.56], "Zn85": [5.08, 9.67, 5.66], "Zn96": [3.01, 1.11, 6.04], "Zn102": [3.25, 3.04, 4.03], "Ga105": [0.3, 1.58, 1.19]}}, {"charge": "−1", "unpaired_electrons": 0, "carriers": "some spread over the cell", "bonds_of_the_added_Ga": "O at 1.84, O at 1.85, O at 1.92, O at 2.00, O at 2.23 Å", "other_minima": [{"uncorrected_energy_over_this_in_hse06_ev": 0.75, "unpaired_electrons": 2}], "unpaired_electrons_tried_in_either_method": [0, 2], "starts": {"HSE06": 2, "r²SCAN": 32}, "largest_force_ev_per_angstrom": 0.019, "relaxed_positions_of_atoms_that_moved_over_0.15_angstrom": {"O35": [1.22, 3.21, 1.92], "O50": [1.02, 10.9, 1.98], "O53": [9.56, 0.54, 0.57]}}]}